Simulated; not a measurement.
{"formula": "Fe(BF4)F", "space_group": "C2/c", "property": "electronic permittivity and Born charges", "method": {"name": "HSE06 perturbation theory, with the ions held, on the structure from r²SCAN+U (U = 2.5 eV on Fe), in its magnetic order", "program": "dft", "known_error": "In our tests of HSE06 on 15 magnetic insulators, beside four in which it gave no value or didn't finish, the electronic permittivity was typically 6% from the measured one, and no crystal's mean error was much over 10%, except in two compounds of Eu, whose values were 20 and 51% too high."}, "notes": ["The indices and the reflectance, at normal incidence, hold well below the gap and above the vibrations, and the polarisability is by Clausius and Mossotti's relation. A single permittivity is a mean over directions, and the single index and the reflectance follow from the mean electronic permittivity. The principal indices are listed lowest first, and the birefringence is their spread.", "Tensors have x along a and y in the plane of a and b, and a Born tensor is that of the atom at its site's listed position, with a row for each direction of the field. An element's sites are numbered in the structure's order.", "The structure's stability wasn't tested in HSE06.", "The remaining notes are on the crystal's structure and ground state.", "In our tests on five chlorides and bromides, the gap in r²SCAN with a U was up to 1.5 eV too narrow. We have tested no fluoride, whose gap may be several eV too narrow.", "r²SCAN+U can choose the wrong magnetic order, or give one to a crystal that really has none."], "caution": "The crystal's structure or ground state is in some doubt; see the notes after the results.", "structure": {"cell": {"a": 6.954, "b": 8.123, "c": 7.227, "beta": 116.09}, "sites": [["Fe", "4a", 0, 0, 0], ["B", "4e", 0, 0.3404, 0.25], ["F", "4e", 0, 0.9189, 0.25], ["F", "8f", 0.0868, 0.2407, 0.147], ["F", "8f", 0.1614, 0.4396, 0.3931]], "relaxed_in": "r²SCAN+U (U = 2.5 eV on Fe)", "starting_structure": "a calculated one from the Alexandria database"}, "values": {"electronic_permittivity": 1.89, "refractive_index": 1.38, "principal_refractive_indices": [1.363, 1.364, 1.401], "birefringence": 0.038, "reflectance_below_the_gap": 0.025, "electronic_polarisability_Å3_per_formula_unit": 5.02, "electronic_permittivity_tensor": [[1.87, 0, -0.03], [0, 1.86, 0], [-0.03, 0, 1.95]], "born_charges_e": [{"site": "Fe", "mean": 2.27, "tensor": [[2.16, -0.08, -0.32], [-0.18, 2.05, 0.01], [-0.19, -0.13, 2.61]]}, {"site": "B", "mean": 2.42, "tensor": [[2.36, 0, 0.36], [0, 2.48, 0], [-0.02, 0, 2.42]]}, {"site": "F1", "mean": -1.06, "tensor": [[-0.88, 0, 0.5], [0, -0.71, 0], [0.47, 0, -1.59]]}, {"site": "F2", "mean": -0.89, "tensor": [[-0.77, 0.25, 0.19], [0.28, -1.11, -0.38], [0.24, -0.37, -0.79]]}, {"site": "F3", "mean": -0.93, "tensor": [[-1.05, -0.35, -0.46], [-0.33, -0.8, -0.35], [-0.37, -0.33, -0.92]]}]}, "ground_state": {"method": "r²SCAN+U", "program": "dft", "energy_above_hull_meV_per_atom": 5, "magnetic_order": "antiferromagnetic"}, "notes_on_the_results": {"notes": ["The remaining notes are on the crystal's structure and ground state.", "The crystal lies 5 meV per atom above another structure of this formula, one from our own calculations in space group P4/n."]}, "run_times": {"this_property": ["HSE06 single point (14 atoms, 16 k-points, spin-polarised): 79 s on 16 vCPUs (AMD EPYC).", "HSE06 DFPT permittivity and Born charges with their ground state (14 atoms, 16 k-points, further k-points of its own for the field's response, spin-polarised): 1.8 min on 16 vCPUs (AMD EPYC).", "Together these used 50 vCPU-minutes."]}}